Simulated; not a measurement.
{"material": "amorphous SiO₂/largely crystalline HfO₂ with an oxide layer of 50% Dy and 50% Ti", "family": "dipole layers between amorphous silica and largely crystalline hafnia", "design": {"dopant": "Dy", "codopant": "Ti", "share": 50}, "added_cations_1e14_per_cm2": {"Dy": 3.63, "Ti": 3.63}, "method": "Learned potentials made this structure. NEP89 quenched the two films, and PET-MAD relaxed them, and then, with every mass set to 25 u, melted the middle of the stack at 5000 K, held it at 3200 K for 4.5 ps, cooled it to 1400 K in 9 ps and then to 100 K, and relaxed it. r²SCAN in our DFT code at 500 eV (PAW, Γ point, dipole correction) then relaxed it for up to 12 steps, towards 0.12 eV/Å. Atoms tagged 0 stayed where the potentials put them, and those tagged 2 moved as one body. The undoped stacks' and crystalline oxides' values were calculated beforehand in our DFT code, with the same PAW files. A threshold shift is the vacuum step of a blank, which is the same stack with a layer of HfO₂, less this stack's. The learned potential is poor for open 4f shells, so it melted Y in place of Dy, and only the DFT relaxation tells the two apart. There Dy is trivalent, with its 4f electrons held in the core, so their levels are left out of the gap.", "check_against_measurements": "This method missed its check: for six elements, differences between mean shifts were 0.32 V off, where 0.25 was allowed and predicting no change gives 0.44. That supports a large change's direction, and not its size. The other quantities are unchecked. Measured with Dy alone, in other stacks: about −0.25 V from a 1 nm cap, of which an unknown share reached the interface (Van Elshocht et al., Journal of Vacuum Science and Technology B 27, 209, 2009). Measured with Ti alone, in other stacks: about +0.25 V for 1 nm of its oxide (Maeng et al., Applied Physics Letters 96, 082905, 2010).", "limits": "There is no silicon channel, gate metal or fixed charge, and the layer was put at the interface by hand. The potentials have no explicit long-range electrostatics. PET-MAD's energies favour large dipoles more than r²SCAN's do, so it probably exaggerates differences between layers. The slab's free faces can set its gap. The melt's height is fixed by an assumed volume for each oxide, which the added thickness mostly repeats.", "note": "This is one small glass. Its step scatters from glass to glass by 0.6 to 1.2 V, depending on the layer, so only the mean of many is a prediction. A state's shares are as our DFT code divides it among the atoms, and another division would give other shares.", "caution": "Some of these results are doubtful; see the notes after them.", "zero_of_the_shifts": "The blank only adds HfO₂ to HfO₂, which should shift nothing, yet its vacuum step lies 0.26 ± 0.05 V from that of the stack with no layer, for an unknown cause. So the zero of these shifts is unsure by about that much, and those from the blank were mostly more negative than the measured ones. This layer's mean shift is negative from the blank and positive from the stack with no layer, so the calculation doesn't show which way it moves a threshold.", "threshold_shift_of_all_cells_V": {"mean": -0.219, "standard_error": 0.068, "cells": 127, "mean_from_the_stack_with_no_layer": 0.053}, "r2SCAN": {"vacuum_step_hafnia_less_silica_eV": -0.5, "slab_gap_eV": 3.093, "highest_filled_state_shares": {"Si": 0.0, "O": 0.95, "Hf": 0.05, "Dy": 0.0, "Ti": 0.0}, "lowest_empty_state_shares": {"Si": 0.01, "O": 0.19, "Hf": 0.01, "Dy": 0.0, "Ti": 0.78}, "threshold_shift_V": -1.352, "largest_force_left_eV_per_angstrom": 0.102, "dopants": {"Dy": {"effective_coordination_number": 5.37, "oxygen_bond_angstrom": 2.275, "share_of_its_oxygens_on_Si": 0.24, "share_of_its_oxygens_on_Hf": 0.76}, "Ti": {"effective_coordination_number": 4.07, "oxygen_bond_angstrom": 1.84, "share_of_its_oxygens_on_Si": 0.38, "share_of_its_oxygens_on_Hf": 0.5}}, "Si_O_Si_bridges": 41, "oxygens_on_one_Si": 14, "O_O_bonds": 0}, "structure_from_the_learned_potentials": {"cell_angstrom": [10.5, 10.5, 29.0], "elements": "Si Si Si O O O O O Si O O O O O O O O O Si O Si O O O Si O O O O O Si O Si O O Si Si O Si Si Si O O O Si O O O Si O O Si O Si Si O O O O O O O O Si O O O Si Si O Si Si Hf O O Hf Hf O Hf O O O O O O Hf O Hf O Hf Hf O O Hf Hf O O O O Hf O O Hf O O O O Hf Hf Hf O Hf O O O O O Hf O O O O O Hf O Hf Hf O Hf O O O Hf O Hf O O O O O Hf O O O O O Dy Ti Dy Ti O Ti Ti O O O O O O O O O Dy Dy O O", "tags": "1010001100100101101101001010101101011000111101100110110100011001010110001221222122211212222212121222111211211122111121211121212211112222212111211111111111111111111111", "positions_angstrom": [[6.097, 9.259, 10.516], [5.356, 6.507, 5.818], [5.634, 1.396, 9.106], [4.18, 5.397, 5.657], [1.628, 4.806, 5.586], [1.114, 8.47, 7.752], [3.991, 1.196, 13.09], [2.286, 4.583, 12.041], [8.049, 5.33, 6.03], [6.78, 2.412, 8.483], [3.077, 3.212, 14.342], [6.089, 2.103, 5.966], [2.906, 4.525, 7.881], [4.925, 1.795, 10.53], [0.042, 10.028, 5.954], [9.383, 2.475, 10.014], [3.617, 6.866, 11.94], [6.75, 5.894, 5.225], [2.935, 5.601, 9.047], [9.294, 7.218, 12.634], [1.043, 8.726, 6.16], [5.536, 7.982, 9.716], [2.514, 9.02, 5.601], [9.442, 9.755, 8.286], [0.355, 1.982, 9.432], [4.476, 9.098, 7.504], [4.902, 9.825, 11.499], [7.927, 3.803, 6.538], [2.007, 9.866, 12.345], [8.487, 1.21, 6.735], [8.968, 3.906, 10.7], [1.312, 3.276, 9.675], [0.017, 8.71, 8.91], [10.033, 8.026, 16.406], [3.513, 2.834, 5.944], [3.623, 1.721, 14.595], [0.941, 1.361, 16.255], [0.571, 7.324, 5.5], [4.574, 1.642, 6.318], [4.758, 7.742, 8.338], [5.052, 0.925, 11.927], [4.17, 8.688, 14.122], [6.381, 10.464, 9.447], [6.592, 1.099, 12.41], [0.358, 5.767, 5.939], [9.896, 0.119, 12.423], [0.986, 0.977, 10.497], [5.62, 6.753, 7.401], [9.351, 6.058, 8.464], [1.536, 5.769, 9.883], [8.828, 4.948, 9.497], [4.083, 9.208, 5.924], [4.014, 5.037, 10.116], [1.264, 4.446, 10.777], [9.804, 0.37, 7.158], [9.635, 7.401, 9.24], [4.896, 7.964, 5.199], [0.142, 5.61, 7.559], [4.504, 1.344, 7.922], [4.936, 4.488, 12.458], [10.328, 4.432, 11.567], [0.369, 1.413, 7.862], [4.37, 0.25, 5.5], [3.777, 5.286, 11.706], [9.456, 5.36, 5.203], [0.534, 9.047, 10.389], [3.315, 7.041, 8.505], [0.692, 10.234, 11.494], [7.848, 7.854, 12.692], [8.207, 6.273, 7.35], [3.06, 4.377, 6.258], [7.349, 2.369, 6.947], [6.196, 7.765, 18.621], [9.961, 5.221, 23.745], [6.464, 8.028, 23.8], [10.075, 7.613, 18.432], [1.214, 9.179, 23.369], [9.963, 10.471, 23.746], [8.211, 3.928, 23.374], [7.813, 9.01, 13.914], [1.213, 7.709, 21.979], [1.211, 5.184, 21.787], [2.961, 5.221, 23.74], [6.766, 6.294, 19.836], [6.024, 8.94, 16.754], [2.963, 1.345, 22.27], [8.172, 8.42, 18.292], [8.214, 9.178, 23.374], [6.459, 2.778, 23.801], [6.462, 1.342, 22.276], [1.212, 3.929, 23.368], [8.21, 2.457, 21.987], [6.866, 6.655, 15.976], [2.963, 6.595, 22.27], [8.193, 10.301, 19.664], [4.721, 10.434, 21.788], [4.914, 1.522, 18.195], [2.963, 8.031, 23.796], [4.718, 5.185, 21.789], [4.713, 3.929, 23.371], [2.706, 3.585, 19.854], [2.733, 6.503, 20.113], [4.962, 0.099, 19.742], [8.213, 7.708, 21.984], [4.354, 5.772, 14.965], [4.927, 1.716, 15.531], [8.212, 5.182, 21.79], [4.894, 7.576, 15.727], [0.141, 4.703, 16.797], [3.1, 2.394, 18.424], [4.715, 7.709, 21.982], [9.96, 1.343, 22.273], [6.486, 9.22, 19.997], [9.91, 1.133, 20.086], [9.941, 9.146, 19.838], [8.94, 5.721, 17.603], [8.212, 10.432, 21.791], [8.128, 0.404, 13.356], [6.462, 5.219, 23.748], [7.722, 0.552, 17.806], [6.764, 6.666, 12.924], [4.265, 8.855, 19.024], [1.211, 10.434, 21.786], [0.989, 10.482, 19.648], [9.966, 8.03, 23.797], [6.54, 1.82, 16.753], [4.716, 9.179, 23.371], [1.21, 2.458, 21.979], [1.334, 5.007, 19.76], [7.201, 3.637, 17.26], [6.618, 1.209, 20.213], [9.996, 6.266, 20.086], [6.464, 6.592, 22.274], [4.713, 2.459, 21.981], [9.962, 6.594, 22.272], [6.463, 10.469, 23.749], [2.964, 10.471, 23.739], [7.712, 0.968, 15.181], [2.96, 2.781, 23.794], [4.72, 6.669, 17.678], [2.98, 7.476, 18.361], [2.958, 0.838, 20.025], [9.963, 2.78, 23.798], [1.38, 8.855, 18.391], [9.363, 5.112, 15.169], [3.003, 3.867, 17.107], [8.312, 4.779, 19.513], [6.627, 4.83, 12.976], [1.286, 8.918, 15.557], [3.009, 8.354, 12.845], [1.553, 7.655, 13.725], [3.106, 4.623, 15.45], [7.701, 5.124, 16.073], [1.492, 1.207, 17.846], [10.428, 0.158, 15.937], [3.012, 8.027, 16.389], [6.91, 4.187, 14.576], [0.394, 2.835, 16.051], [7.792, 3.957, 11.771], [10.481, 3.92, 18.716], [2.324, 0.933, 15.34], [1.456, 5.382, 15.318], [8.16, 9.345, 16.268], [0.181, 5.901, 13.549], [1.212, 6.166, 17.97], [7.385, 8.818, 11.411]]}, "structure_after_r2SCAN": {"cell_angstrom": [10.5, 10.5, 29.0], "elements": "Si Si Si O O O O O Si O O O O O O O O O Si O Si O O O Si O O O O O Si O Si O O Si Si O Si Si Si O O O Si O O O Si O O Si O Si Si O O O O O O O O Si O O O Si Si O Si Si Hf O O Hf Hf O Hf O O O O O O Hf O Hf O Hf Hf O O Hf Hf O O O O Hf O O Hf O O O O Hf Hf Hf O Hf O O O O O Hf O O O O O Hf O Hf Hf O Hf O O O Hf O Hf O O O O O Hf O O O O O Dy Ti Dy Ti O Ti Ti O O O O O O O O O Dy Dy O O", "tags": "1010001100100101101101001010101101011000111101100110110100011001010110001221222122211212222212121222111211211122111121211121212211112222212111211111111111111111111111", "positions_angstrom": [[6.304, 9.188, 10.419], [5.356, 6.507, 5.818], [5.679, 1.342, 9.067], [4.18, 5.397, 5.657], [1.628, 4.806, 5.586], [1.114, 8.47, 7.752], [4.34, 1.08, 13.079], [2.442, 4.559, 12.013], [8.049, 5.33, 6.03], [6.78, 2.412, 8.483], [3.592, 3.155, 14.308], [6.089, 2.103, 5.966], [2.906, 4.525, 7.881], [5.026, 1.706, 10.51], [0.042, 10.028, 5.954], [9.476, 2.465, 10.101], [3.894, 6.768, 11.936], [6.75, 5.894, 5.225], [2.978, 5.592, 9.047], [9.583, 7.158, 12.524], [1.043, 8.726, 6.16], [5.605, 7.943, 9.679], [2.514, 9.02, 5.601], [9.442, 9.755, 8.286], [0.419, 1.978, 9.432], [4.476, 9.098, 7.504], [5.181, 9.738, 11.483], [7.927, 3.803, 6.538], [2.394, 9.829, 12.084], [8.487, 1.21, 6.735], [9.06, 3.93, 10.759], [1.382, 3.268, 9.663], [0.017, 8.71, 8.91], [10.696, 7.908, 16.18], [3.513, 2.834, 5.944], [4.13, 1.659, 14.571], [1.488, 1.296, 16.206], [0.571, 7.324, 5.5], [4.574, 1.642, 6.318], [4.758, 7.742, 8.338], [5.334, 0.847, 11.869], [4.597, 8.658, 14.016], [6.475, 10.411, 9.34], [6.895, 1.054, 12.239], [0.358, 5.767, 5.939], [10.272, 0.079, 12.411], [1.157, 0.935, 10.379], [5.62, 6.753, 7.401], [9.351, 6.058, 8.464], [1.606, 5.759, 9.914], [8.908, 4.923, 9.506], [4.083, 9.208, 5.924], [4.108, 5.0, 10.043], [1.364, 4.414, 10.784], [9.804, 0.37, 7.158], [9.627, 7.407, 9.233], [4.896, 7.964, 5.199], [0.142, 5.61, 7.559], [4.504, 1.344, 7.922], [5.14, 4.358, 12.341], [10.451, 4.426, 11.589], [0.369, 1.413, 7.862], [4.37, 0.25, 5.5], [3.975, 5.189, 11.649], [9.456, 5.36, 5.203], [0.627, 9.004, 10.354], [3.315, 7.041, 8.505], [0.994, 10.192, 11.397], [8.141, 7.806, 12.559], [8.207, 6.273, 7.35], [3.06, 4.377, 6.258], [7.349, 2.369, 6.947], [6.915, 7.701, 18.41], [10.698, 5.14, 23.546], [7.201, 7.947, 23.601], [10.75, 7.52, 18.223], [1.952, 9.098, 23.17], [10.7, 10.39, 23.547], [8.949, 3.848, 23.175], [8.137, 8.996, 13.739], [1.95, 7.628, 21.78], [1.948, 5.104, 21.588], [3.699, 5.141, 23.542], [7.501, 6.251, 19.633], [6.693, 8.834, 16.503], [3.7, 1.265, 22.072], [8.868, 8.376, 18.063], [8.952, 9.097, 23.175], [7.197, 2.698, 23.602], [7.199, 1.261, 22.077], [1.949, 3.848, 23.17], [8.947, 2.377, 21.788], [7.552, 6.562, 15.767], [3.701, 6.514, 22.072], [8.902, 10.237, 19.459], [5.458, 10.354, 21.589], [5.614, 1.515, 18.052], [3.701, 7.951, 23.597], [5.455, 5.105, 21.59], [5.45, 3.848, 23.172], [3.418, 3.524, 19.695], [3.46, 6.421, 19.909], [5.678, 0.034, 19.55], [8.95, 7.627, 21.786], [5.14, 5.602, 14.696], [5.474, 1.652, 15.437], [8.949, 5.101, 21.592], [5.57, 7.477, 15.501], [0.8, 4.634, 16.637], [3.784, 2.352, 18.271], [5.452, 7.629, 21.784], [10.698, 1.262, 22.074], [7.197, 9.152, 19.789], [10.632, 1.042, 19.884], [10.661, 9.063, 19.604], [9.624, 5.667, 17.448], [8.949, 10.352, 21.592], [8.458, 0.377, 13.175], [7.199, 5.138, 23.549], [8.338, 0.484, 17.602], [7.009, 6.682, 12.892], [4.971, 8.801, 18.786], [1.948, 10.354, 21.588], [1.703, 10.397, 19.46], [10.703, 7.95, 23.598], [7.173, 1.798, 16.605], [5.453, 9.098, 23.172], [1.948, 2.377, 21.781], [2.035, 4.949, 19.573], [7.899, 3.566, 17.199], [7.35, 1.131, 20.015], [10.716, 6.197, 19.896], [7.201, 6.512, 22.076], [5.45, 2.379, 21.782], [10.699, 6.513, 22.074], [7.2, 10.388, 23.551], [3.701, 10.391, 23.54], [8.272, 0.941, 15.002], [3.698, 2.7, 23.596], [5.453, 6.581, 17.472], [3.707, 7.384, 18.172], [3.679, 0.772, 19.826], [10.7, 2.7, 23.599], [2.108, 8.795, 18.105], [9.971, 4.987, 15.022], [3.579, 3.854, 16.958], [9.006, 4.683, 19.337], [6.734, 4.854, 13.114], [1.995, 8.883, 15.564], [3.432, 8.372, 12.724], [1.97, 7.761, 13.653], [3.719, 4.626, 15.306], [8.339, 5.015, 15.933], [2.128, 1.199, 17.753], [10.992, 0.064, 15.981], [3.662, 7.68, 16.168], [7.394, 4.05, 14.559], [0.954, 2.756, 15.92], [7.881, 4.036, 11.814], [11.168, 3.856, 18.55], [2.859, 0.838, 15.301], [2.068, 5.344, 15.116], [8.853, 9.315, 16.058], [0.632, 6.003, 13.46], [1.89, 6.1, 17.79], [7.638, 8.715, 11.232]]}, "notes_on_the_results": {"known_limit": "Where our DFT code holds a lanthanide's 4f shell in the core, it uses pslibrary's PAW files with an added f projector. That projector was set by agreement with VASP, so a repeat in VASP isn't wholly independent. "}, "run_times": ["melt and quench of 2 cells with the learned potential PET-MAD, 64 runs (166 atoms): 2,446 to 5,198 s each on 4 vCPUs (AMD EPYC, Intel Xeon).", "r²SCAN relaxation in our DFT code, 127 runs (166 atoms): 114 to 1,018 s each on 16 vCPUs (AMD EPYC, Intel Xeon).", "HSE06 single point in our DFT code, 4 runs (166 atoms): 541 to 1,932 s each on 16 vCPUs (AMD EPYC, Intel Xeon)."]}